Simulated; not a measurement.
{"formula": "K4BaV6O18", "space_group": "R3c", "property": "refractive index and optical absorption", "method": {"name": "r²SCAN by independent particles, moved to HSE06's gap, without excitons, local fields, phonons or spin–orbit coupling", "program": "dft", "known_error": "In our tests on 54 crystals with direct gaps over 1.2 eV, it missed the refractive index measured below the gap by 3% on average, while Abbe numbers were about a quarter too high, and absorption near the edge was often only half the measured."}, "notes": ["The onsets share the error of HSE06's gap. In our tests on 35 oxides of early transition metals to which it gave over 4 eV, HSE06's gap was always wider than the measured one, mostly an edge of absorption, by 1.0 eV on average.", "The remaining notes are on the crystal's structure and ground state.", "In a chromate or an alkali metal's vanadate, the gap in r²SCAN can be too wide, as four were by 15 to 23% in our tests."], "structure": {"cell": {"a": 13.559, "c": 18.81}, "sites": [["K", "6a", 0, 0, 0], ["K", "18b", -0.0037, 0.4191, 0.0009], ["Ba", "6a", 0, 0, 0.2604], ["V", "18b", 0.0613, 0.2398, 0.1454], ["V", "18b", 0.1389, 0.4109, 0.5196], ["O", "18b", -0.004, 0.343, 0.4881], ["O", "18b", 0.0167, 0.4896, 0.2519], ["O", "18b", 0.0272, 0.1545, 0.8833], ["O", "18b", 0.1061, 0.5494, 0.3869], ["O", "18b", 0.1445, 0.0324, 0.1181], ["O", "18b", 0.1999, 0.4254, 0.9541]], "relaxed_in": "r²SCAN", "starting_structure": "a calculated one from the Materials Project"}, "values": {"refractive_index_at_long_wavelengths": 1.84, "electronic_permittivity": 3.4, "refractive_index_at_589_nm": 1.89, "refractive_index_at_589_nm_by_polarisation": {"across c": 1.9, "along c": 1.88}, "birefringence_at_long_wavelengths": 0.02, "birefringence_at_589_nm": 0.024, "abbe_number": 23, "onset_of_direct_absorption_at_1_per_μm_eV": 4.65, "onset_above_band_gap_eV": 0.02, "onset_of_direct_absorption_at_10_per_μm_eV": 4.73, "direct_absorption_at_589_nm_per_μm": 0, "efficiency_of_an_ideal_solar_cell_0.5_μm_thick_by_direct_absorption_percent": 0.0}, "ground_state": {"method": "r²SCAN", "program": "dft", "energy_above_hull_meV_per_atom": 4, "magnetic_order": "none"}, "notes_on_the_results": {"notes": ["Every transition is moved up by 1.20 eV, which makes the least direct gap 4.63 eV, as in HSE06. That is also its band gap.", "The transition across r²SCAN's least direct gap, at Γ, is weak: its Kane energy 2|p|²/m is 0.02 eV, as a mean over polarisations (0.01 across c and 0.04 along c). Several states lie at each end, and the Kane energy is summed over those at one end. The first transition at that point whose mean Kane energy is 1 eV or more lies 0.38 eV higher.", "The polarisations' onsets lie close together: their spread, from where one reaches 1 per μm to where all do, is 0.03 eV.", "Up to 12 eV, the mean ε₂, smoothed by 0.1 eV, has peaks of 4.3 at 5.7 eV, 4.1 at 8.7 eV and 3.7 at 9.6 eV."]}, "run_times": {"this_property": ["HSE06 single point with band energies (58 atoms, 9 k-points, bands at 3 k-points): 1.7 min on 32 vCPUs (AMD EPYC).", "r²SCAN single point with independent-particle optics (58 atoms, 3×3×3 k-mesh, 501 bands, k·p interpolation between the k-points): 1.7 min on 16 vCPUs (AMD EPYC).", "r²SCAN single point with independent-particle optics (58 atoms, 3×3×3 k-mesh, 1 k-point for the optics, 167 empty bands): 75 s on 16 vCPUs (AMD EPYC).", "Together these used 1.7 vCPU-hours."]}}